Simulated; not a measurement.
{"formula": "Ba2LaNbO6", "space_group": "R-3", "property": "band gap under pressure", "method": {"name": "r²SCAN, from cells of slightly less and more volume with the shape and atoms relaxed, at 0 K", "program": "dft", "known_error": "In our tests of r²SCAN on nine mostly stiff crystals without moments, the gap's dE/d ln V was on average 1.0 eV from the measured one and its dE/dP 7 meV per GPa, though a soft crystal's error per GPa can be many times that."}, "notes": ["The remaining notes are on the crystal's structure and ground state.", "In a wide-gap oxide of Ti, V, Nb, Ta, Mo or W, the gap in r²SCAN is typically 0 to 15% below the measured edge of absorption, by our tests."], "caution": "Some of these results are doubtful; see the notes after them.", "structure": {"cell": {"a": 6.159, "c": 14.791}, "sites": [["Ba", "6c", 0, 0, 0.2526], ["La", "3a", 0, 0, 0], ["Nb", "3b", 0, 0, 0.5], ["O", "18f", 0.034, 0.456, 0.2446]], "relaxed_in": "r²SCAN", "starting_structure": "a guess, made by putting other elements into another crystal's structure, and relaxing or resizing it with learned potentials"}, "values": {"gap_slope_with_pressure_meV_per_GPa": 15.9, "gap_slope_with_log_volume_eV": -2.04, "least_direct_gap_slope_with_log_volume_eV": -3.04, "hydrostatic_bulk_modulus_GPa": 129}, "ground_state": {"method": "r²SCAN", "program": "dft", "energy_above_hull_meV_per_atom": 0, "band_gap_eV": 3.69, "magnetic_order": "none"}, "notes_on_the_results": {"notes": ["With 2% less and more volume (steps of 0.02 in ln V), and the shape and atoms relaxed, the pressure changes by +2.68 and −2.46 GPa, which is a bulk modulus of 129 GPa. Each 1% of volume changes a by 0.28% and c by 0.45%.", "The r²SCAN gap changes by +39 meV when squeezed and by −43 meV when stretched, so dE/d ln V is −2.04 eV and dE/dP is 15.9 meV per GPa.", "The least direct gap changes by +61 meV when squeezed and by −61 meV when stretched, so its dE/d ln V is −3.04 eV and its dE/dP is 23.6 meV per GPa.", "Its elastic constants didn't settle whether the structure is mechanically stable, and these results are for it with its symmetry kept."]}, "run_times": {"this_property": ["r²SCAN relaxation in a fixed cell, 5 runs (10 atoms, 6×6×6 k-mesh): from 6 s (4 steps) to 8 s (2 steps) on 16 vCPUs (AMD EPYC), summing to 34 s.", "r²SCAN single point with band energies, 3 runs (10 atoms, 4×4×4 k-mesh, bands at 45 k-points): 10 to 11 s each on 4 vCPUs (AMD EPYC), summing to 31 s.", "Together these used 11 vCPU-minutes."]}}